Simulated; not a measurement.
{"formula": "TlAgFe2I8", "space_group": "C2/m", "property": "relaxed structure and formation energy", "method": {"name": "r²SCAN+U+rVV10 (U = 2.5 eV on Fe)", "program": "our DFT code", "known_error": "On oxides and halides with a U in our tests, it missed measured formation enthalpies by 0.03 eV per atom and volumes by 2% on average. Its competing phases and elements may have used any of our builds. Put on one zero, their energies agreed within 0.13 meV per atom in nine of ten, but about one magnetic run in fifty ended in another state."}, "notes": ["A learned potential took the relaxation's first steps, and DFT finished it. No distortion of lower symmetry was looked for, except any that an order of spins or orbitals brings, so the crystal may be unstable against one.", "The values with spin–orbit coupling rest on a further run, with no atom moved and the spins started along c. All the others leave it out. In our tests on six compounds, our DFT code and VASP differed by 0.01 eV per atom on average in the coupling's effect on the formation energy.", "The hull is built from a list of measured and predicted phases of these elements, in the same method. Most of those were relaxed by a learned potential and then loosely by DFT, which in a few left the potential's cell as it was.", "The energies of the metals with a U, and of O₂, F₂ and Cl₂, each have a shift that is fitted to measured formation enthalpies.", "A label such as I1 counts that element's sites, in the structure's order.", "Through its 6 I, Tl shares edges with 2 Ag, and corners with 6 Fe. Through its 6 I, Ag shares edges with 2 Tl, and corners with 6 Fe. Through its 4 I, Fe shares corners with 3 Tl and 3 Ag.", "The formation energy is relative to hcp Tl, fcc Ag, Fe's fitted energy and solid I₂.", "Our list of phases has no other structure of this formula, so none was compared.", "Its gap is called direct or indirect in the zone of the magnetic cell, which is twice as large as the crystal's primitive cell and folds its bands.", "In our tests on five chlorides and bromides, the gap in r²SCAN with a U was up to 1.5 eV too narrow.", "With spin–orbit coupling a gap in r²SCAN+U+rVV10 is usually too narrow, so it needn't be nearer the real one than the gap without.", "r²SCAN+U+rVV10 can choose the wrong magnetic order, or give one to a crystal that really has none."], "caution": "Some of these results are doubtful; see the notes after them.", "structure": {"cell": {"a": 11.652, "b": 8.295, "c": 9.882, "beta": 95.23}, "sites": [["Tl", "2a", 0, 0, 0], ["Ag", "2c", 0, 0, 0.5], ["Fe", "4i", 0.3831, 0, 0.7256], ["I", "4i", 0.2522, 0, 0.505], ["I", "4i", 0.2939, 0, 0.9512], ["I", "8j", 0.0176, 0.2522, 0.7222]], "relaxed_in": "r²SCAN+U+rVV10 (U = 2.5 eV on Fe)", "before_relaxation": {"source": "a calculated one from the Alexandria database", "space_group": "C2/m", "cell": {"a": 12.197, "b": 8.431, "c": 10.087, "beta": 93.61}, "sites": [["Tl", "2a", 0, 0, 0], ["Ag", "2c", 0, 0, 0.5], ["Fe", "4i", 0.3745, 0, 0.7257], ["I", "4i", 0.2466, 0, 0.5169], ["I", "4i", 0.2841, 0, 0.9453], ["I", "8j", 0.0019, 0.2544, 0.7202]]}}, "values": {"formation_energy_eV_per_atom": -0.306, "energy_above_hull_meV_per_atom": 82, "band_gap_eV": 1.03, "gap_is_direct": true, "least_direct_gap_eV": 1.03, "density_g_per_cm3": 5.02, "volume_Å3_per_atom": 39.63, "magnetic_order": "antiferromagnetic", "kind_of_order_is_decided_in_this_method": true, "net_moment_μB_per_formula_unit": 0.0, "formation_energy_with_spin_orbit_eV_per_atom": -0.283, "band_gap_with_spin_orbit_eV": 0.93, "dimensions_of_bonding": 3, "is_polar": false, "nearest_neighbours_Å": {"Fe–I": 2.54, "Ag–I": 2.94, "Tl–I": 3.47}, "neighbours": {"Tl": "6 I (4 at 3.47 and 2 at 3.50 Å) [TlI₆ octahedron, angles 74 to 106°]", "Ag": "6 I (2 at 2.94 and 4 at 3.03 Å) [AgI₆ octahedron]", "Fe": "4 I (2 at 2.54 and 2 at 2.59 Å) [FeI₄ tetrahedron, angles 105 to 119°]", "I1": "1 Fe at 2.54 Å and 1 Ag at 2.94 Å (Fe–I–Ag 122°)", "I2": "1 Fe at 2.54 Å and 1 Tl at 3.50 Å (Fe–I–Tl 127°)", "I3": "1 Fe at 2.59 Å, 1 Ag at 3.03 Å (Fe–I–Ag 124°) and 1 Tl at 3.47 Å"}, "lowest_mixture_of_other_formulas": [{"formula": "FeI2", "space_group": "C2/m", "share_of_atoms": 0.5, "formation_energy_eV_per_atom": -0.431, "structure_is_from": "the Materials Project"}, {"formula": "TlI3", "space_group": "Pnma", "share_of_atoms": 0.333, "formation_energy_eV_per_atom": -0.383, "structure_is_from": "the Materials Project"}, {"formula": "AgI", "space_group": "P6_3mc", "share_of_atoms": 0.167, "formation_energy_eV_per_atom": -0.269, "structure_is_from": "the Materials Project"}], "energy_above_that_mixture_meV_per_atom": 82}, "notes_on_the_results": {"notes": ["In its magnetic order, a distortion shifts atoms by up to 0.02 Å, which is averaged out in the structure that is given.", "Occupations of the d shells' natural orbitals, out of 1 for each spin, with U = 2.5 eV on Fe: Fe, majority 1.00 × 5 and minority 0.34 × 2, 0.27, 0.12, 0.11.", "Its band edges weren't searched for again with spin–orbit coupling, so its gap with that may be too wide."]}, "run_times": {"relaxation_and_ground_state": ["The learned potential PET-OMat, first guess at the structure, which DFT may not use (12 atoms): 10 s on 4 vCPUs (AMD EPYC).", "Our DFT code, r²SCAN+U+rVV10 single point, 3 runs (12 atoms): from 25 s (48 k-points, light settings) to 43 s (24 k-points, spin-polarised) on 4 vCPUs (Intel Xeon), summing to 1.7 min.", "Our DFT code, r²SCAN+U+rVV10 single point, 17 runs (spin-polarised): from 14 s (12 atoms, 48 k-points, light settings) to 67 s (24 atoms, 24 k-points, light settings) on 16 vCPUs (Intel Xeon), summing to 8.5 min.", "Our DFT code, r²SCAN+U+rVV10 relaxation, 6 runs (spin-polarised): from 33 s (12 atoms, 96 k-points, 2 steps) to 5.5 min (24 atoms, 64 k-points, 4 steps) on 16 vCPUs (Intel Xeon), summing to 12 min.", "Our DFT code, r²SCAN+U+rVV10 single point with band energies, 3 runs (24 atoms, spin-polarised): from 40 s (12 k-points, bands at 12 k-points) to 4.2 min (64 k-points, bands at 74 k-points) on 16 vCPUs (Intel Xeon), summing to 8.2 min.", "Our DFT code, r²SCAN+U+rVV10+SOC single point with band energies (24 atoms, 12 k-points, bands at 12 k-points): 2.0 min on 16 vCPUs (Intel Xeon).", "Together these used 8.4 vCPU-hours."]}}